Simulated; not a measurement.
{"subject": "Diffusion of Br along the Σ3 (111)[1-10] symmetric tilt boundary of Cu (fcc)", "series": ["Solutes and the host's own atoms diffusing along the Σ3 (111)[1-10] symmetric tilt boundary of Cu (fcc), in which the moving element changes", "Diffusion of Br along grain boundaries of Cu (fcc), in which the boundary changes", "Diffusion of Br along the Σ3 (111)[1-10] symmetric tilt boundary of metals, in which the host changes"], "method": "Plane-wave PAW r²SCAN, at a cutoff of 450 eV, with no spin–orbit coupling, zero-point energy, tunnelling or entropy. The periodic cell has 144 sites and one defect, 8.8 Å from its images. Its size is fixed, as are the atoms at its second boundary, 12.4 Å away. The perfect crystal's cell has 108 sites, and meshes that are about as dense. A learned potential proposed the defect's forms and the hops between them, some of several atoms at once, within about 4.5 Å of the boundary. An optimiser of ours then relaxed on r²SCAN's forces the forms that might be lowest, and the forms and saddles of the lowest routes, aiming at 0.03 eV/Å, on 6 k-points and with a Gaussian smearing of 0.25 eV. Those runs had no spin. Hops in which atoms pass from site to site in a ring round the cell were left out. Each relaxed hop was traced from end to end, in steps that move no atom by more than about 1 Å, so a short one may have no points but its ends and its top. No frequencies were calculated. Each energy is a single point on 35 k-points, with a search for lower electronic states, extrapolated from a smearing of 0.15 eV. There the program solves a few k-points and interpolates to the rest, and the search's trials take a coarser mesh. The other methods are such single points on r²SCAN's deciding structures, on 35 k-points, scaled to their own volume of Cu: PBEsol (360 eV, lengths × 0.9964) and RPBE (360 eV, lengths × 1.0269). Lengths, charges and moments are r²SCAN's. A route is a chain of hops that carries Br on without end, at least partly along the named direction, and its migration barrier is its highest point over that defect's lowest form. A guest and its vacancy or extra atom travel together, within about half the cell's width, so routes on which they part are left out. Each activation energy counts from the lowest state in its own cell, so where the boundary binds the mover it can have a higher one than the crystal and still carry more. An activation energy adds the cost of forming that defect from the lowest state of Br in the same cell, with the host's atoms taken from or given to the perfect crystal.", "known_errors": "In random cases without a gap, a second search, twice as hard and on another potential, changed the easiest direction's value by 0.03 eV on average (2% of the mean value), and by over 0.1 eV in 4 of 32, and the other direction's by 0.02 eV on average (1% of the mean value), and by over 0.1 eV in 3 of 32. In tests, mostly of metals' grain boundaries, a new search in a cell of about twice the area changed the easiest direction's value by 0.15 eV on average (8% of the mean value), and by over 0.1 eV in 7 of 12, and the other direction's by 0.13 eV on average (6% of the mean value), and by over 0.1 eV in 3 of 11. One ordered boundary or interface at 0 K isn't a real one, which is more disordered and has many routes.", "lab_check": "This sort missed its lab check, of activation energies in metals. Differences between guests in one metal were off by 0.41 eV, or 148% of their measured size. Differences between metals' self-diffusion were off by 0.50 eV, or 54% of their measured size. Most guests' measurements are of the triple product, which includes segregation, and were compared with the route's top over the guest in the perfect crystal. The median of three of our higher-energy boundaries stood for a polycrystal. Each was taken in its easiest direction, though a real polycrystal needs the harder ones too.", "clean_boundary": {"method": "r²SCAN", "crystal": "fcc", "sigma": 3, "disorientation_deg": 60.0, "energy_J_m2": 0.024, "excess_volume_A": -0.0, "work_of_separation_J_m2": 3.15, "roomiest_hole_radius_A": 1.79, "roomiest_hole_radius_in_the_bulk_A": 1.79, "repeat_in_coincidence_cells": 1, "found_by": "A search of 3,379 trials on interatomic potentials, ranked by the learned PET-MAD, varied the grains' slide, the boundary's number of atoms and its repeat, at the crystal's composition. r²SCAN relaxed the lowest candidates, and this is the lowest of those that ended soundly, or the simplest that ties with it."}, "in_the_perfect_crystal": [{"defect": "Br on a site", "searched": {"PET-MAD": {"starts": 5, "forms": 1}, "r²SCAN": {"forms": 1}}, "forms": [{"form": "A", "Br": {"neighbours_A": {"Cu": [2.64, 2.64, 2.64, 2.64, 2.64, 2.64, 2.64, 2.64, 2.64, 2.64, 2.64, 2.64]}, "next_atom_beyond_those_A": 3.6, "Voronoi_volume_A3": 13.0, "from_the_nearest_Cu_site_A": 0.0, "Bader_charge_e": -0.46}, "over_the_lowest_form_eV": {"r²SCAN": 0.0}}], "lowest_form_over_the_lowest_state_of_Br_here_eV": {"r²SCAN": 0.0, "PBEsol": 0.0, "RPBE": 0.0}}, {"defect": "Br in place of Cu, with one Cu vacancy", "searched": {"PET-MAD": {"starts": 20, "forms": 5, "paths": 9}, "r²SCAN": {"forms": 2, "paths": 2, "further_tops_looked_at": 1}}, "forms": [{"form": "A", "Br": {"neighbours_A": {"Cu": [2.43, 2.43, 2.43, 2.44, 2.69, 2.7]}, "next_atom_beyond_those_A": 3.02, "Voronoi_volume_A3": 15.3, "from_the_nearest_Cu_site_A": 0.75, "Bader_charge_e": -0.44}, "emptiest_Cu_site_before_it_was_emptied": {"neighbours_A": {"Cu": [2.53, 2.53, 2.53, 2.53, 2.53, 2.53, 2.53, 2.53, 2.53, 2.53, 2.53, 2.53]}, "next_atom_beyond_those_A": 3.58, "Voronoi_volume_A3": 11.4}, "nearest_atom_to_that_site_now_A": 1.78, "Br_to_that_A": 1.78, "over_the_lowest_form_eV": {"r²SCAN": 0.0}}, {"form": "B", "Br": {"neighbours_A": {"Cu": [2.63, 2.63, 2.63, 2.63, 2.63, 2.63, 2.63, 2.64, 2.64, 2.64, 2.66, 2.66]}, "next_atom_beyond_those_A": 3.58, "Voronoi_volume_A3": 13.0, "from_the_nearest_Cu_site_A": 0.01, "Bader_charge_e": -0.46}, "emptiest_Cu_site_before_it_was_emptied": {"neighbours_A": {"Cu": [2.53, 2.53, 2.53, 2.53, 2.53, 2.53, 2.53, 2.53, 2.53, 2.53, 2.53, 2.53]}, "next_atom_beyond_those_A": 3.58, "Voronoi_volume_A3": 11.4}, "nearest_atom_to_that_site_now_A": 2.41, "Br_to_that_A": 4.37, "over_the_lowest_form_eV": {"r²SCAN": 0.77}}], "lowest_form_over_the_lowest_state_of_Br_here_eV": {"r²SCAN": 0.37, "PBEsol": 0.56, "RPBE": 0.32}, "main_hops": [{"hop": 1, "between_forms": ["A", "A"], "atoms_that_move_A": [["Br", 1.03]], "Br_at_the_top": {"neighbours_A": {"Cu": [2.4, 2.4, 2.4, 2.41]}, "next_atom_beyond_those_A": 2.84, "Voronoi_volume_A3": 15.7, "Bader_charge_e": -0.44}, "top_over_its_two_ends_eV": {"r²SCAN": [0.02, 0.02]}, "top_over_the_lowest_form_eV": {"r²SCAN": 0.02}}, {"hop": 2, "between_forms": ["A", "B"], "atoms_that_move_A": [["Cu", 2.42]], "Cu_at_the_top": {"neighbours_A": {"Cu": [2.32, 2.34, 2.36, 2.38]}, "next_atom_beyond_those_A": 2.63, "Voronoi_volume_A3": 14.4, "Bader_charge_e": 0.08}, "top_over_its_two_ends_eV": {"r²SCAN": [1.07, 0.3]}, "top_over_the_lowest_form_eV": {"r²SCAN": 1.07}}], "lowest_route_in_any_direction": {"hops_in_a_repeat": 7, "repeat_A": 2.53, "highest_hop": 2, "migration_barrier_eV": {"r²SCAN": 1.07, "PBEsol": 1.03, "RPBE": 0.93}}}, {"defect": "Br as an interstitial, or on a site beside an interstitial Cu atom", "not_calculated": "The learned potential put this defect's forms, and any routes that it found, over 1 eV above another's."}], "at_the_boundary": [{"defect": "Br on a site", "searched": {"PET-MAD": {"starts": 15, "forms": 3}, "r²SCAN": {"forms": 3}}, "forms": [{"form": "A", "Br": {"height_A": 2.04, "neighbours_A": {"Cu": [2.62, 2.62, 2.62, 2.62, 2.62, 2.62, 2.64, 2.64, 2.64, 2.66, 2.66, 2.66]}, "next_atom_beyond_those_A": 3.59, "Voronoi_volume_A3": 12.9, "from_the_nearest_Cu_site_A": 0.03, "Bader_charge_e": -0.45}, "over_the_lowest_form_eV": {"r²SCAN": 0.0}}, {"form": "B", "Br": {"height_A": 0.0, "neighbours_A": {"Cu": [2.62, 2.62, 2.62, 2.62, 2.62, 2.62, 2.64, 2.64, 2.65, 2.65, 2.65, 2.65]}, "next_atom_beyond_those_A": 3.59, "Voronoi_volume_A3": 12.9, "from_the_nearest_Cu_site_A": 0.01, "Bader_charge_e": -0.45}, "over_the_lowest_form_eV": {"r²SCAN": 0.01}}, {"form": "C", "Br": {"height_A": 4.11, "neighbours_A": {"Cu": [2.62, 2.62, 2.62, 2.62, 2.62, 2.62, 2.64, 2.64, 2.65, 2.65, 2.65, 2.65]}, "next_atom_beyond_those_A": 3.59, "Voronoi_volume_A3": 12.9, "from_the_nearest_Cu_site_A": 0.02, "Bader_charge_e": -0.45}, "over_the_lowest_form_eV": {"r²SCAN": 0.09}}], "lowest_form_over_the_lowest_state_of_Br_here_eV": {"r²SCAN": 0.0, "PBEsol": 0.0, "RPBE": 0.0}}, {"defect": "Br in place of Cu, with one Cu vacancy", "searched": {"PET-MAD": {"starts": 59, "forms": 29, "paths": 101}, "r²SCAN": {"forms": 9, "paths": 2, "further_tops_looked_at": 6}}, "forms": [{"form": "A", "Br": {"height_A": 0.63, "neighbours_A": {"Cu": [2.43, 2.43, 2.44, 2.44]}, "next_atom_beyond_those_A": 2.69, "Voronoi_volume_A3": 15.3, "from_the_nearest_Cu_site_A": 0.76, "Bader_charge_e": -0.44}, "emptiest_Cu_site_before_it_was_emptied": {"height_A": 2.07, "neighbours_A": {"Cu": [2.53, 2.53, 2.53, 2.53, 2.53, 2.53, 2.53, 2.53, 2.53, 2.53, 2.53, 2.53]}, "next_atom_beyond_those_A": 3.57, "Voronoi_volume_A3": 11.4}, "nearest_atom_to_that_site_now_A": 1.77, "Br_to_that_A": 1.77, "over_the_lowest_form_eV": {"r²SCAN": 0.0}}, {"form": "B", "Br": {"height_A": 0.0, "neighbours_A": {"Cu": [2.34, 2.41, 2.41, 2.43]}, "next_atom_beyond_those_A": 2.82, "Voronoi_volume_A3": 15.6, "from_the_nearest_Cu_site_A": 1.2, "Bader_charge_e": -0.44}, "emptiest_Cu_site_before_it_was_emptied": {"height_A": 0.0, "neighbours_A": {"Cu": [2.53, 2.53, 2.53, 2.53, 2.53, 2.53, 2.53, 2.53, 2.53, 2.53, 2.53, 2.53]}, "next_atom_beyond_those_A": 3.58, "Voronoi_volume_A3": 11.4}, "nearest_atom_to_that_site_now_A": 1.33, "Br_to_that_A": 1.33, "over_the_lowest_form_eV": {"r²SCAN": 0.03}}, {"form": "C", "Br": {"height_A": 3.38, "neighbours_A": {"Cu": [2.42, 2.42, 2.42, 2.42]}, "next_atom_beyond_those_A": 2.72, "Voronoi_volume_A3": 15.4, "from_the_nearest_Cu_site_A": 0.9, "Bader_charge_e": -0.43}, "emptiest_Cu_site_before_it_was_emptied": {"height_A": 2.07, "neighbours_A": {"Cu": [2.53, 2.53, 2.53, 2.53, 2.53, 2.53, 2.53, 2.53, 2.53, 2.53, 2.53, 2.53]}, "next_atom_beyond_those_A": 3.57, "Voronoi_volume_A3": 11.4}, "nearest_atom_to_that_site_now_A": 1.63, "Br_to_that_A": 1.63, "over_the_lowest_form_eV": {"r²SCAN": 0.04}}, {"form": "D", "Br": {"height_A": 4.11, "neighbours_A": {"Cu": [2.41, 2.41, 2.42, 2.43, 2.71, 2.72]}, "next_atom_beyond_those_A": 3.07, "Voronoi_volume_A3": 15.3, "from_the_nearest_Cu_site_A": 0.8, "Bader_charge_e": -0.44}, "emptiest_Cu_site_before_it_was_emptied": {"height_A": 4.13, "neighbours_A": {"Cu": [2.53, 2.53, 2.53, 2.53, 2.53, 2.53, 2.53, 2.53, 2.53, 2.53, 2.53, 2.53]}, "next_atom_beyond_those_A": 3.57, "Voronoi_volume_A3": 11.4}, "nearest_atom_to_that_site_now_A": 1.73, "Br_to_that_A": 1.73, "over_the_lowest_form_eV": {"r²SCAN": 0.08}}, {"form": "E", "Br": {"height_A": 0.0, "neighbours_A": {"Cu": [2.61, 2.62, 2.63, 2.64, 2.64, 2.64, 2.64, 2.64, 2.65, 2.65, 2.65, 2.65]}, "next_atom_beyond_those_A": 3.58, "Voronoi_volume_A3": 13.0, "from_the_nearest_Cu_site_A": 0.02, "Bader_charge_e": -0.45}, "emptiest_Cu_site_before_it_was_emptied": {"height_A": 0.0, "neighbours_A": {"Cu": [2.53, 2.53, 2.53, 2.53, 2.53, 2.53, 2.53, 2.53, 2.53, 2.53, 2.53, 2.53]}, "next_atom_beyond_those_A": 3.58, "Voronoi_volume_A3": 11.4}, "nearest_atom_to_that_site_now_A": 2.4, "Br_to_that_A": 4.36, "over_the_lowest_form_eV": {"r²SCAN": 0.83}}], "lowest_form_over_the_lowest_state_of_Br_here_eV": {"r²SCAN": 0.34, "PBEsol": 0.54, "RPBE": 0.28}, "main_hops": [{"hop": 1, "between_forms": ["B", "B"], "atoms_that_move_A": [["Cu", 2.82], ["Br", 1.4]], "Br_at_the_top": {"height_A": 0.0, "neighbours_A": {"Cu": [2.33, 2.59, 2.6, 2.66, 2.69, 2.7, 2.7, 2.71, 2.72, 2.72, 2.73]}, "next_atom_beyond_those_A": 3.5, "Voronoi_volume_A3": 13.8, "Bader_charge_e": -0.44}, "top_over_its_two_ends_eV": {"r²SCAN": [0.92, 0.92]}, "top_over_the_lowest_form_eV": {"r²SCAN": 0.96}}, {"hop": 2, "between_forms": ["E", "B"], "atoms_that_move_A": [["Cu", 2.45], ["Br", 1.31]], "Br_at_the_top": {"height_A": 0.01, "neighbours_A": {"Cu": [2.49, 2.49, 2.5, 2.5, 2.66, 2.67, 2.69, 2.86, 2.86, 2.87, 2.89, 3.0]}, "next_atom_beyond_those_A": 3.34, "Voronoi_volume_A3": 13.7, "Bader_charge_e": -0.44}, "top_over_its_two_ends_eV": {"r²SCAN": [0.22, 1.02]}, "top_over_the_lowest_form_eV": {"r²SCAN": 1.06}}], "lowest_route_along_[1-10]": {"hops_in_a_repeat": 3, "repeat_A": {"[1-10]": 1.26, "[11-2]": 2.19}, "highest_hop": 2, "migration_barrier_eV": {"r²SCAN": 1.06, "PBEsol": 1.02, "RPBE": 0.91}}, "lowest_route_along_[11-2]": {"hops_in_a_repeat": 3, "repeat_A": {"[1-10]": 1.26, "[11-2]": 2.19}, "highest_hop": 2, "migration_barrier_eV": {"r²SCAN": 1.06, "PBEsol": 1.02, "RPBE": 0.91}}}, {"defect": "Br as an interstitial, or on a site beside an interstitial Cu atom", "not_calculated": "The learned potential put this defect's forms, and any routes that it found, over 1 eV above another's."}], "result": {"in the perfect crystal": {"carried_in_r²SCAN_by": "Br in place of Cu, with one Cu vacancy", "activation_energy_eV": {"r²SCAN": 1.44, "PBEsol": 1.59, "RPBE": 1.25}}, "along [1-10]": {"carried_in_r²SCAN_by": "Br in place of Cu, with one Cu vacancy", "activation_energy_eV": {"r²SCAN": 1.39, "PBEsol": 1.56, "RPBE": 1.19}}, "along [11-2]": {"carried_in_r²SCAN_by": "Br in place of Cu, with one Cu vacancy", "activation_energy_eV": {"r²SCAN": 1.39, "PBEsol": 1.56, "RPBE": 1.19}}, "segregation_energy_eV_negative_if_bound": {"r²SCAN": 0.01, "PBEsol": 0.0, "RPBE": 0.02}, "easiest_top_over_the_lowest_state_in_the_perfect_crystal_eV": {"r²SCAN": 1.41, "PBEsol": 1.56, "RPBE": 1.21}, "easiest_direction_less_the_perfect_crystal_eV": {"r²SCAN": -0.05, "PBEsol": -0.03, "RPBE": -0.05}, "agreement": "In r²SCAN, PBEsol and RPBE the difference is within 0.05 eV of zero.", "with_the_segregation_energy_counted": {"about": "That difference plus the segregation energy is the change in the activation energy of the flux of Br, while it's dilute and in equilibrium with the perfect crystal. A strongly bound one soon fills its sites, and then gains less.", "easiest_direction_less_the_perfect_crystal_eV": {"r²SCAN": -0.04, "PBEsol": -0.03, "RPBE": -0.04}, "agreement": "In r²SCAN, PBEsol and RPBE the difference is within 0.05 eV of zero."}, "log10_rates": {"about": "The common logarithm of (kT/h) exp(−E/kT), per second, with that activation energy as E. The prefactor is assumed, and entropies and correlation are left out, so it may be off by a few powers of ten.", "at_100_C": {"easiest direction": {"r²SCAN": -5.9, "PBEsol": -8.2, "RPBE": -3.2, "spread": 5.0}, "perfect crystal": {"r²SCAN": -6.6, "PBEsol": -8.6, "RPBE": -4.0, "spread": 4.6}}, "at_400_C": {"easiest direction": {"r²SCAN": 2.7, "PBEsol": 1.5, "RPBE": 4.2, "spread": 2.7}, "perfect crystal": {"r²SCAN": 2.4, "PBEsol": 1.2, "RPBE": 3.8, "spread": 2.6}}}}, "structures": {"of": "Br in place of Cu, with one Cu vacancy, at the boundary, relaxed in r²SCAN", "cell_A": [[7.5851, -4.3793, 0.0], [7.5851, 4.3793, 0.0], [0.0, 0.0, 24.7719]], "boundary_at_z_A": 12.39, "symbols": "Cu Cu Cu Cu Cu Cu Cu Cu Cu Cu Cu Cu Cu Cu Cu Cu Cu Cu Cu Cu Cu Cu Cu Cu Cu Cu Cu Cu Cu Cu Cu Cu Cu Cu Cu Cu Cu Cu Cu Cu Cu Cu Cu Cu Cu Cu Cu Cu Cu Cu Cu Cu Cu Cu Cu Cu Cu Cu Cu Cu Cu Cu Cu Cu Cu Cu Cu Cu Cu Cu Cu Cu Cu Cu Cu Cu Cu Cu Cu Cu Cu Cu Cu Cu Cu Cu Cu Cu Cu Cu Cu Cu Cu Cu Cu Cu Cu Cu Cu Cu Cu Cu Cu Cu Cu Cu Cu Cu Cu Cu Cu Cu Cu Cu Cu Cu Cu Cu Cu Cu Cu Cu Cu Cu Cu Cu Cu Cu Cu Cu Cu Cu Cu Cu Cu Cu Cu Cu Cu Cu Cu Cu Br", "lowest_form_A": [[1.26, 0.0, 0.0], [3.79, -0.0, 0.0], [5.06, 2.19, 0.0], [5.06, -2.19, 0.0], [6.32, -0.0, 0.0], [7.58, 2.19, 0.0], [7.58, -2.19, 0.0], [8.85, 0.0, 0.0], [10.11, 2.19, 0.0], [10.11, -2.19, 0.0], [11.38, -0.0, 0.0], [13.91, -0.0, 0.0], [1.26, 1.46, 2.06], [2.51, 0.72, 4.12], [1.24, -0.01, 6.18], [1.24, 1.45, 8.24], [2.57, 0.76, 14.52], [1.28, 1.48, 16.54], [1.28, 0.01, 18.59], [2.54, 0.74, 20.65], [1.27, 1.46, 22.71], [3.78, 1.46, 2.07], [5.04, 0.72, 4.13], [3.76, -0.0, 6.19], [3.75, 1.44, 8.28], [5.02, 0.73, 10.31], [3.95, 0.02, 12.46], [5.1, 0.76, 14.5], [3.83, 1.48, 16.55], [3.81, 0.01, 18.59], [5.07, 0.74, 20.66], [3.8, 1.46, 22.71], [5.05, 3.64, 2.06], [6.3, 2.91, 4.12], [5.03, 2.18, 6.19], [5.02, 3.64, 8.25], [6.28, 2.91, 10.31], [5.09, 2.22, 12.39], [6.36, 2.95, 14.46], [5.08, 3.67, 16.54], [5.08, 2.21, 18.6], [6.33, 2.93, 20.65], [5.06, 3.65, 22.71], [5.05, -0.73, 2.06], [6.3, -1.47, 4.12], [5.03, -2.19, 6.18], [5.01, -0.72, 8.25], [6.28, -1.44, 10.31], [5.07, -2.18, 12.39], [6.34, -1.44, 14.47], [5.08, -0.72, 16.54], [5.07, -2.18, 18.6], [6.33, -1.45, 20.65], [5.06, -0.72, 22.71], [6.31, 1.46, 2.06], [7.57, 0.72, 4.12], [6.3, -0.02, 6.19], [6.29, 1.44, 8.25], [7.55, 0.7, 10.31], [6.35, 0.02, 12.39], [7.62, 0.76, 14.47], [6.35, 1.48, 16.53], [6.34, 0.02, 18.6], [7.6, 0.74, 20.65], [6.33, 1.46, 22.71], [7.57, 3.64, 2.06], [8.83, 2.91, 4.12], [7.55, 2.17, 6.17], [7.55, 3.63, 8.21], [8.8, 2.79, 10.19], [7.59, 2.18, 12.39], [8.87, 2.93, 14.48], [7.61, 3.67, 16.53], [7.6, 2.2, 18.59], [8.86, 2.93, 20.65], [7.59, 3.65, 22.71], [7.58, -0.74, 2.06], [8.84, -1.47, 4.12], [7.56, -2.2, 6.17], [7.56, -0.76, 8.24], [8.82, -1.46, 10.3], [7.56, -2.13, 12.4], [8.86, -1.44, 14.48], [7.6, -0.7, 16.53], [7.6, -2.17, 18.59], [8.86, -1.45, 20.65], [7.59, -0.72, 22.71], [8.84, 1.46, 2.06], [10.1, 0.72, 4.12], [8.83, -0.02, 6.18], [8.82, 1.42, 8.2], [10.1, 0.7, 10.31], [8.85, 0.02, 12.38], [10.14, 0.74, 14.47], [8.88, 1.47, 16.54], [8.87, 0.01, 18.6], [10.12, 0.74, 20.65], [8.85, 1.46, 22.71], [10.1, 3.65, 2.06], [11.36, 2.92, 4.12], [10.08, 2.18, 6.17], [10.08, 3.65, 8.24], [11.36, 2.91, 10.3], [10.14, 2.15, 12.4], [11.39, 2.93, 14.48], [10.14, 3.66, 16.53], [10.13, 2.2, 18.59], [11.39, 2.93, 20.65], [10.12, 3.65, 22.71], [10.11, -0.73, 2.06], [11.36, -1.47, 4.13], [10.09, -2.2, 6.19], [10.09, -0.76, 8.25], [11.35, -1.48, 10.31], [10.2, -2.04, 12.45], [11.42, -1.43, 14.49], [10.13, -0.71, 16.54], [10.13, -2.18, 18.59], [11.39, -1.45, 20.66], [10.12, -0.73, 22.71], [11.37, 1.46, 2.06], [12.62, 0.73, 4.12], [11.35, -0.0, 6.19], [11.33, 1.46, 8.24], [12.6, 0.73, 10.3], [11.4, 0.03, 12.39], [12.68, 0.76, 14.47], [11.4, 1.47, 16.53], [11.4, 0.01, 18.6], [12.65, 0.74, 20.65], [11.38, 1.46, 22.71], [13.9, 1.46, 2.06], [15.15, 0.72, 4.12], [13.87, -0.01, 6.16], [13.85, 1.46, 8.2], [15.02, 0.76, 10.19], [13.88, 0.02, 12.39], [15.18, 0.76, 14.48], [13.92, 1.48, 16.54], [13.93, 0.02, 18.59], [15.18, 0.74, 20.65], [13.91, 1.46, 22.71], [1.62, 0.22, 11.76]], "top_of_the_easiest_route_A": [[1.26, 0.0, 0.0], [3.79, 0.0, 0.0], [5.06, 2.19, 0.0], [5.06, -2.19, 0.0], [6.32, 0.0, 0.0], [7.58, 2.19, 0.0], [7.58, -2.19, 0.0], [8.85, 0.0, 0.0], [10.11, 2.19, 0.0], [10.11, -2.19, 0.0], [11.38, 0.0, 0.0], [13.91, 0.0, 0.0], [1.26, 1.46, 2.06], [2.53, 0.74, 4.11], [1.26, 0.01, 6.16], [1.26, 1.47, 8.22], [2.56, 0.77, 10.27], [2.56, 0.77, 14.5], [1.26, 1.47, 16.55], [1.26, 0.01, 18.61], [2.53, 0.74, 20.66], [1.26, 1.46, 22.71], [3.79, 1.46, 2.06], [5.05, 0.74, 4.12], [3.78, 0.01, 6.18], [3.8, 1.49, 8.25], [5.04, 0.76, 10.33], [3.8, 0.06, 12.39], [5.04, 0.76, 14.44], [3.8, 1.49, 16.53], [3.78, 0.01, 18.59], [5.05, 0.74, 20.65], [3.79, 1.46, 22.71], [5.05, 3.65, 2.06], [6.31, 2.92, 4.11], [5.05, 2.2, 6.18], [5.04, 3.67, 8.24], [6.32, 2.89, 10.21], [6.32, 2.89, 14.56], [5.04, 3.67, 16.53], [5.05, 2.2, 18.59], [6.31, 2.92, 20.66], [5.05, 3.65, 22.71], [5.05, -0.73, 2.06], [6.31, -1.46, 4.12], [5.04, -2.18, 6.18], [5.04, -0.71, 8.25], [6.28, -1.45, 10.3], [5.0, -2.21, 12.39], [6.28, -1.45, 14.47], [5.04, -0.71, 16.53], [5.04, -2.18, 18.59], [6.31, -1.46, 20.66], [5.05, -0.72, 22.71], [6.32, 1.46, 2.06], [7.58, 0.73, 4.11], [6.32, -0.0, 6.17], [6.31, 1.45, 8.21], [7.55, 0.71, 10.29], [6.23, -0.01, 12.39], [7.55, 0.71, 14.49], [6.31, 1.45, 16.56], [6.31, -0.0, 18.6], [7.58, 0.73, 20.66], [6.32, 1.46, 22.71], [7.58, 3.65, 2.06], [8.84, 2.92, 4.11], [7.58, 2.19, 6.16], [7.57, 3.66, 8.19], [8.83, 2.89, 10.21], [7.45, 2.05, 12.39], [8.83, 2.89, 14.57], [7.58, 3.65, 16.58], [7.58, 2.19, 18.61], [8.84, 2.92, 20.66], [7.58, 3.65, 22.72], [7.58, -0.73, 2.06], [8.84, -1.46, 4.12], [7.57, -2.19, 6.17], [7.58, -0.74, 8.24], [8.86, -1.45, 10.31], [7.5, -2.08, 12.38], [8.86, -1.45, 14.46], [7.58, -0.74, 16.54], [7.58, -2.19, 18.6], [8.84, -1.46, 20.66], [7.58, -0.73, 22.71], [8.85, 1.46, 2.06], [10.11, 0.73, 4.12], [8.84, -0.0, 6.18], [8.83, 1.45, 8.21], [10.07, 0.76, 10.29], [8.76, 0.0, 12.39], [10.07, 0.76, 14.48], [8.83, 1.44, 16.57], [8.84, -0.0, 18.6], [10.11, 0.73, 20.65], [8.85, 1.46, 22.71], [10.11, 3.65, 2.06], [11.37, 2.93, 4.12], [10.1, 2.2, 6.17], [10.1, 3.66, 8.23], [11.36, 2.94, 10.32], [10.04, 2.24, 12.39], [11.36, 2.94, 14.45], [10.11, 3.66, 16.54], [10.1, 2.2, 18.6], [11.37, 2.93, 20.65], [10.11, 3.65, 22.71], [10.11, -0.73, 2.06], [11.37, -1.45, 4.12], [10.11, -2.18, 6.18], [10.11, -0.72, 8.26], [11.41, -1.43, 10.37], [10.17, -2.13, 12.39], [11.4, -1.43, 14.4], [10.11, -0.72, 16.52], [10.11, -2.18, 18.59], [11.37, -1.45, 20.65], [10.11, -0.73, 22.71], [11.37, 1.46, 2.06], [12.63, 0.74, 4.12], [11.37, 0.01, 6.19], [11.36, 1.48, 8.25], [12.62, 0.72, 10.35], [11.14, 0.13, 12.39], [12.62, 0.72, 14.43], [11.36, 1.48, 16.52], [11.37, 0.01, 18.59], [12.63, 0.74, 20.65], [11.37, 1.46, 22.71], [13.9, 1.46, 2.06], [15.16, 0.73, 4.11], [13.89, 0.01, 6.16], [13.86, 1.48, 8.22], [15.11, 0.78, 10.18], [13.2, -0.77, 12.39], [15.11, 0.77, 14.59], [13.87, 1.48, 16.55], [13.89, 0.01, 18.61], [15.16, 0.73, 20.66], [13.9, 1.46, 22.71], [0.8, -0.02, 12.38]]}, "run_times": ["search for forms and paths on the learned potential PET-MAD, 13 runs (107 to 144 atoms): 3 to 3,303 s each on 8 vCPUs (AMD EPYC, Intel Xeon).", "search for forms and paths on the learned potential PET-MAD, 2 runs (143 to 145 atoms): 647 to 6,609 s each on 16 vCPUs (AMD EPYC).", "force constants on the learned potential PET-MAD, from which DFT's optimiser starts, 7 runs (143 to 144 atoms): 45 to 233 s each on 8 vCPUs (AMD EPYC, Intel Xeon).", "r²SCAN relaxations of forms, paths and saddles in the DFT code, 9 runs (143 to 144 atoms): 14 to 72 s each on one H100.", "r²SCAN single point, with a search for lower electronic states, in the DFT code, 15 runs (107 to 144 atoms): 32 to 58 s each on one H100.", "PBEsol stresses of the perfect crystal, for its lattice, in the DFT code (1 atoms): 4 s on 16 vCPUs (AMD EPYC).", "PBEsol single point, with a search for lower electronic states, in the DFT code, 5 runs (143 to 144 atoms): 23 to 26 s each on one H100.", "RPBE stresses of the perfect crystal, for its lattice, in the DFT code (1 atoms): 5 s on 16 vCPUs (AMD EPYC).", "RPBE single point, with a search for lower electronic states, in the DFT code, 5 runs (143 to 144 atoms): 23 to 29 s each on one H100.", "r²SCAN single point, with a search for lower electronic states, in the DFT code, 2 runs (108 to 144 atoms): 371 to 880 s each on 16 vCPUs (AMD EPYC).", "PBEsol single point, with a search for lower electronic states, in the DFT code (144 atoms): 567 s on 16 vCPUs (AMD EPYC).", "RPBE single point, with a search for lower electronic states, in the DFT code (144 atoms): 441 s on 16 vCPUs (AMD EPYC).", "r²SCAN relaxations of forms, paths and saddles in the DFT code, 5 runs (107 to 108 atoms): 136 to 491 s each on 8 vCPUs (AMD EPYC 9755).", "PBEsol single point, with a search for lower electronic states, in the DFT code, 4 runs (107 to 108 atoms): 311 to 722 s each on 8 vCPUs (AMD EPYC, AMD EPYC 9755).", "RPBE single point, with a search for lower electronic states, in the DFT code, 4 runs (107 to 108 atoms): 339 to 756 s each on 8 vCPUs (AMD EPYC, AMD EPYC 9755)."]}